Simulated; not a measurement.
{"film": "amorphous In–Al oxide (In:Al = 2:1)", "defect": "one added H", "series": "Added H atoms in amorphous In–Al oxide (In:Al = 2:1), from site to site", "method": "Plane-wave PAW DFT in our DFT code, at the one k-point (¼, ¼, ¼) and at the film's own fixed lattice. r²SCAN found the structures, with the middle of a smooth cutoff at 330 eV in the searches and then at 540 eV. HSE06, DD-PBE0 and HISS are single points at those structures, at 510 eV. DD-PBE0 has 1/ε∞ = 0.284 of exact exchange, by the film's calculated ε∞, and HISS is a double range-separated hybrid. An even number of electrons was relaxed without spin, and then tested for a lower magnetic state in r²SCAN, but in the hybrids only at saddles with a narrow gap. \"HSE06, relaxed\" is no single point, but has each structure converged again in HSE06. At each charge DFT relaxed starting structures about the site, and for a full shell that stayed there a learned potential proposed more. The lowest form at the site was taken, which needn't be the lowest in the cell. Where hops were searched, it then settled, step by step, into any lower minimum that it reaches with its electrons kept, either over less than 0.2 eV or, if that minimum is no hop away, by a way no higher than its lowest hop. Values are for the settled form unless they say otherwise. H was searched throughout one sphere, of radius 3.5 Å about an O, so its forms lie at different places. At +1 it's a hydroxyl. At −1 it was searched as H⁻ on metal, and separately as a hydroxyl beside two electrons that metals trap within 4.2 Å of the H, and a level takes the lower of those in each method unless it says otherwise. That second search mostly began by drawing two metals together as the O between them made way, or by making room for a lone pair on any Sn, Sb or Ge. It had no learned potential, hops or settling, so how fast its form arises is unknown, and charge 0 wasn't started from it. A hop moves an O or H by over 1.5 Å to another site, or changes what an H is bonded to. It keeps any trapped electrons at every minimum and saddle on its way, and in r²SCAN has a barrier back of at least 0.15 eV. Its barrier is r²SCAN's highest saddle over the start, with no zero-point energy or correction for images. Where it has several, those within 0.1 eV of that one were tested too, and some lower ones, as where its prefactor is large. Its rate adds the waiting time over any of them that lengthens the wait by a quarter or more in some method. An untested one may still be the slowest. A rate is along that one way, and counts no time in any minimum but the start. A hop's end may fall further. A single hop may be undone, so these aren't the activation energies of diffusion. Climbing-image nudged elastic bands (NEBs) ran towards the likeliest neighbouring minima. A saddle was sought at each hump, and any that converged was relaxed down both sides, until saddles, or NEBs with no hump, joined the two ends, or a few rounds had run. The lowest hops found are given, with each sort of end in turn. Rates are from harmonic transition-state theory with quantum modes and no thermal expansion, times Skodje and Truhlar's tunnelling factor for a parabolic barrier. A prefactor is one saddle's rate divided by exp(−barrier/kT), so it includes the zero-point energy, which the barrier leaves out. Every method's rate has r²SCAN's prefactor, in which any other mode within 15 cm⁻¹ of zero counts as 15. The modes are the whole cell's, at the lower cutoff. Structures and charges are r²SCAN's. A metal counts as bonded to O and to H within 2.65 and 2.45 Å for In and 2.35 and 2.2 Å for Al. A bond to O is broken or made if it passes that by 0.15 Å on both sides. Coordinates are in Å from the O, the vacant site, the H or the middle of two H.", "film's_making": "The film is modelled by 6 cubic and periodic cells of 150 atoms, with no surface and no hydrogen of their own. They're fully oxidised (In at +3, Al at +3), so no cation dopes them, and they have no carriers. A learned potential cooled each from a melt, at 30 K/ps from 1,900 to 700 K, at no pressure. Its cations began mixed at random, and cells so small can't show whether they would separate. r²SCAN relaxed the cells to zero pressure, though a cube keeps a shear stress, mostly of 1 to 2 GPa, and aged them: it put a vacancy (neutral, and +2) or a proton at each O, or a hydride beside each metal atom, relaxed, undid that and relaxed again, and kept forms that were over 0.04 eV lower with no O–O or metal–metal bond. A wider search can still find lower ones. A sputtered or ALD film isn't made so, and its structure may differ.", "known_errors": "A random sample of defects was repeated, across some tens of amorphous oxides of In or Sn with various other cations. At the same structures, 55 r²SCAN barriers differed in VASP by 0.04 eV (root mean square; 5% of their mean). Against the RPA at the same structures, 227 barriers differed by 14% of their mean in r²SCAN, 8% in HSE06, 7% in DD-PBE0 and 18% in HISS (root mean squares). On average r²SCAN's were 7% lower, and HISS's 7% higher. The following tests are of the same methods in amorphous In–Ga–Zn oxides, and not in this film. At 34 sites r²SCAN's search was repeated with twice the effort and another seed. Of their 50 lowest barriers, 37 stayed within 0.05 eV. The rest moved by a median of 24%, and three several-fold, mostly as the defect began in another form. At the full cutoff and with opposite finite differences, 12 hops' r²SCAN prefactors moved by 0.08 of a decade (root mean square; 20%), but the harmonic approximation itself wasn't tested. Converged again in cells eight times as large, in r²SCAN at the lower cutoff, 61 barriers moved by 0.10 eV (root mean square; 12% of their mean), and most where the defect rearranges the film widely. Nine more had saddles whose filled level lay over r²SCAN's conduction edge or within 0.3 eV of it, and at least four of those ionised. Even with their electrons kept at the defect, the nine fell by 25% on average (17% in HSE06 at those structures), and two by over 75%. ", "lab_check": "Nothing that this method gives for defects in this film has been checked against measurements. Against six measured amorphous oxides with Sn or Mg, HSE06's gaps were on average 31% too narrow, and HISS's and DD-PBE0's 12 and 15% off (root mean squares). What follows is of the same method in oxides of In, Ga and Zn alone. We found no measurement of single hops in a film, or of H⁻'s, so only H⁺'s long-range diffusion was tested. For H⁺ in crystalline In₂O₃, HSE06's diffusivity at 450 °C was 6 times the measured one, within our bar of 30 times, but its activation energy was 44% (0.21 eV) too high, which misses our bar of 25%. In amorphous InGaZnO₄, HSE06's diffusivity (a geometric mean of eight cells) was off from four measured ones by a factor of 12 (from the logarithms' root mean square), within the bar of 30, being about 12 times too low at 100 °C and 19 times too high at 400. Its activation energy was 54% (0.44 eV) over the slope through those four, which misses the bar of 25%, and the other methods' were 46 to 68% over. The search was widened after the first comparison, in which HSE06 had a factor of 14 and 61%. The four are from one study, by way of a later paper's figure, of films rich in H whose ratio we took to be 1:1:1, and don't lie on one line: deuterium's slope up to 200 °C is 0.89 eV, and H's from 300 °C is 1.29. In crystalline ZnO, where we set no bar as measured slopes disagree, HSE06's diffusivity at 300 °C was about 85 times two measured ones, which traps may lower. Models of films' anneals and transistors' drift that were built on like calculations have missed their tests against measurements.", "cell": {"atoms": "In40 Al20 O90", "side_Å": 12.43, "film's_density_g/cm³": 5.73}, "site": "cell 5, site 133, an O that was chosen at random, apart from its cell's others", "charges": [{"charge": "+1", "start": {"hydrogen_is": "a hydroxyl", "hydrogen": [{"nearest_O_Å": 0.984, "next_O_Å": 1.79, "between_those_O_Å": 2.75, "nearest_O's_metals": "In at 2.14 Å (6 O), In at 2.28 Å (6 O), In at 2.35 Å (5 O)", "Bader_charge_e": 0.61}]}, "search": "15 relaxations at neighbouring places, 45 NEBs and 62 saddles", "hops": [{"hop": "the proton moves to another O", "saddles_on_the_way": 3, "at_the_highest": "H turns on its O", "H_moves_Å": [3.27], "film's_change": {"furthest_move": "O by 0.51 Å", "move_over_0.5_Å": "1 O", "bonds_broken": "2 In–O", "bonds_made": "1 In–O"}, "saddle": {"its_unstable_mode_moves_most": "H", "hydrogen": [{"nearest_O_Å": 0.967, "next_O_Å": 2.37, "between_those_O_Å": 2.89, "nearest_O's_metals": "In at 2.17 Å (6 O), In at 2.20 Å (6 O), In at 2.64 Å (5 O)", "Bader_charge_e": 0.55}], "atoms_within_3.5_Å_of_the_moving_H_xyz": "H 0.00 0.00 0.00; O 0.11 0.88 -0.40; In 0.50 -0.11 -2.29; O 1.78 -1.48 -0.49; In -1.24 0.11 2.16; O -2.53 -0.10 0.62; In 1.51 2.04 0.84; O -1.08 -1.38 -2.07; O 0.40 1.28 2.52; O -0.44 -1.77 2.25; In 1.47 -2.10 1.46; Al 3.10 -0.37 -0.81; In -2.93 -1.02 -1.19; O 3.21 0.73 0.61; O 2.46 0.39 -2.25", "imaginary_wavenumber_cm⁻¹": 257}, "end": {"hydrogen_is": "a hydroxyl", "hydrogen": [{"nearest_O_Å": 0.974, "next_O_Å": 2.08, "between_those_O_Å": 3.02, "nearest_O's_metals": "Al at 1.82 Å (4 O), In at 2.14 Å (5 O)", "Bader_charge_e": 0.61}]}, "end_over_the_start_eV": {"r²SCAN": 0.2, "HSE06": 0.25, "DD-PBE0": 0.24, "HISS": 0.22, "HSE06, relaxed": 0.23}, "barrier_eV": {"r²SCAN": 0.46, "HSE06": 0.46, "DD-PBE0": 0.45, "HISS": 0.43, "HSE06, relaxed": 0.45}, "barrier's_range_across_methods": {"eV": 0.03, "percent_of_their_mean": 6}, "zero-point_change_eV": -0.02, "other_saddles_that_slow_it": [{"over_r²SCAN's_highest_eV": {"r²SCAN": -0.03, "HSE06": -0.01, "DD-PBE0": 0.0, "HISS": 0.0}, "imaginary_wavenumber_cm⁻¹": 136, "zero-point_change_eV": -0.01, "prefactor_THz": {"100 °C": 9.9, "250 °C": 10.0, "400 °C": 11.0}}, {"over_r²SCAN's_highest_eV": {"r²SCAN": -0.07, "HSE06": -0.05, "DD-PBE0": -0.04, "HISS": 0.02}, "imaginary_wavenumber_cm⁻¹": 532, "zero-point_change_eV": -0.1, "prefactor_THz": {"100 °C": 62.0, "250 °C": 26.0, "400 °C": 16.0}}], "rates": {"100 °C": {"prefactor_THz": 21.0, "log10_of_the_rate_per_second": {"r²SCAN": 6.9, "HSE06": 6.7, "DD-PBE0": 6.8, "HISS": 7.0, "HSE06, relaxed": 6.7}, "range_in_decades": 0.3, "H's_rate_over_D's": 1.2}, "250 °C": {"prefactor_THz": 21.0, "log10_of_the_rate_per_second": {"r²SCAN": 8.6, "HSE06": 8.4, "DD-PBE0": 8.5, "HISS": 8.6, "HSE06, relaxed": 8.5}, "range_in_decades": 0.1, "H's_rate_over_D's": 1.2}, "400 °C": {"prefactor_THz": 22.0, "log10_of_the_rate_per_second": {"r²SCAN": 9.5, "HSE06": 9.4, "DD-PBE0": 9.4, "HISS": 9.4, "HSE06, relaxed": 9.4}, "range_in_decades": 0.1, "H's_rate_over_D's": 1.2}}, "notes": ["Its rates, and H's over D's (in r²SCAN), count the other saddles given too, while the barrier and the prefactor beside them are those of r²SCAN's highest alone. A height over it is from single points at both saddles, as the search left them, with spin tested only at a narrow gap. Relaxed HSE06 takes HSE06's."]}, {"hop": "the proton moves to another O", "saddles_on_the_way": 1, "H_moves_Å": [1.68], "film's_change": {"furthest_move": "In by 0.29 Å"}, "saddle": {"its_unstable_mode_moves_most": "H", "hydrogen": [{"nearest_O_Å": 1.204, "next_O_Å": 1.32, "between_those_O_Å": 2.47, "nearest_O's_metals": "In at 2.18 Å (5 O), In at 2.20 Å (5 O), In at 2.32 Å (6 O)", "Bader_charge_e": 0.6}], "atoms_within_3.5_Å_of_the_moving_H_xyz": "H 0.00 0.00 0.00; O -0.77 0.66 -0.65; O 1.21 -0.37 0.40; In 1.16 1.65 -0.82; O -1.09 -1.79 1.56; In 1.95 -1.63 -1.12; In -1.42 -2.65 -0.25; O 1.92 2.17 0.97; O 1.97 0.55 -2.30; In -1.62 0.34 -2.65; O -2.25 0.67 2.09; In -2.90 1.21 0.08; O 0.41 -2.98 -1.17; O -3.11 -1.11 0.07; In 0.33 -1.48 2.94; Al -2.64 -1.05 1.81; In 2.92 0.49 1.72", "imaginary_wavenumber_cm⁻¹": 1253}, "end": {"hydrogen_is": "a hydroxyl", "hydrogen": [{"nearest_O_Å": 0.983, "next_O_Å": 2.14, "between_those_O_Å": 3.09, "nearest_O's_metals": "In at 2.20 Å (5 O), In at 2.26 Å (5 O), In at 2.30 Å (6 O)", "Bader_charge_e": 0.61}]}, "end_over_the_start_eV": {"r²SCAN": 0.52, "HSE06": 0.58, "DD-PBE0": 0.59, "HISS": 0.65, "HSE06, relaxed": 0.56}, "barrier_eV": {"r²SCAN": 0.95, "HSE06": 1.03, "DD-PBE0": 1.06, "HISS": 1.17, "HSE06, relaxed": 1.02}, "barrier's_range_across_methods": {"eV": 0.22, "percent_of_their_mean": 21}, "zero-point_change_eV": -0.14, "rates": {"100 °C": {"prefactor_THz": 2300.0, "log10_of_the_rate_per_second": {"r²SCAN": 2.5, "HSE06": 1.4, "DD-PBE0": 1.0, "HISS": -0.5, "HSE06, relaxed": 1.7}, "range_in_decades": 3.0, "H's_rate_over_D's": 6.8}, "250 °C": {"prefactor_THz": 430.0, "log10_of_the_rate_per_second": {"r²SCAN": 5.5, "HSE06": 4.7, "DD-PBE0": 4.4, "HISS": 3.3, "HSE06, relaxed": 4.9}, "range_in_decades": 2.2, "H's_rate_over_D's": 3.4}, "400 °C": {"prefactor_THz": 200.0, "log10_of_the_rate_per_second": {"r²SCAN": 7.2, "HSE06": 6.6, "DD-PBE0": 6.3, "HISS": 5.5, "HSE06, relaxed": 6.7}, "range_in_decades": 1.7, "H's_rate_over_D's": 2.6}}}, {"hop": "the proton moves to another O", "saddles_on_the_way": 1, "H_moves_Å": [2.58], "film's_change": {"furthest_move": "Al by 0.53 Å", "move_over_0.5_Å": "1 Al", "bonds_made": "1 Al–O"}, "saddle": {"its_unstable_mode_moves_most": "H", "hydrogen": [{"nearest_O_Å": 1.013, "next_O_Å": 1.63, "between_those_O_Å": 2.48, "nearest_O's_metals": "Al at 1.82 Å (4 O), In at 2.10 Å (4 O), In at 2.40 Å (6 O)", "Bader_charge_e": 0.61}], "atoms_within_3.5_Å_of_the_moving_H_xyz": "H 0.00 0.00 0.00; O 0.39 0.92 -0.18; O 0.40 -1.57 -0.22; In 2.04 -0.58 0.71; In -0.30 0.73 -2.16; Al -0.15 2.27 0.91; O -0.92 1.23 2.10; O 0.84 -1.07 2.43; O -2.11 -0.17 -1.98; In -0.65 -2.35 1.67; O -1.57 2.94 0.06; In 0.81 -2.55 -2.07; O 0.79 -0.49 -3.29; Al -2.63 0.72 2.18", "imaginary_wavenumber_cm⁻¹": 51}, "end": {"hydrogen_is": "a hydroxyl", "hydrogen": [{"nearest_O_Å": 0.981, "next_O_Å": 1.82, "between_those_O_Å": 2.46, "nearest_O's_metals": "Al at 1.92 Å (5 O), In at 2.13 Å (5 O), In at 2.33 Å (6 O)", "Bader_charge_e": 0.59}]}, "end_over_the_start_eV": {"r²SCAN": 0.78, "HSE06": 0.85, "DD-PBE0": 0.88, "HISS": 0.99, "HSE06, relaxed": 0.84}, "barrier_eV": {"r²SCAN": 1.1, "HSE06": 1.18, "DD-PBE0": 1.21, "HISS": 1.32, "HSE06, relaxed": 1.17}, "barrier's_range_across_methods": {"eV": 0.22, "percent_of_their_mean": 18}, "zero-point_change_eV": -0.05, "rates": {"100 °C": {"prefactor_THz": 37.0, "log10_of_the_rate_per_second": {"r²SCAN": -1.3, "HSE06": -2.3, "DD-PBE0": -2.7, "HISS": -4.3, "HSE06, relaxed": -2.3}, "range_in_decades": 3.0, "H's_rate_over_D's": 1.2}, "250 °C": {"prefactor_THz": 27.0, "log10_of_the_rate_per_second": {"r²SCAN": 2.8, "HSE06": 2.1, "DD-PBE0": 1.8, "HISS": 0.7, "HSE06, relaxed": 2.1}, "range_in_decades": 2.1, "H's_rate_over_D's": 1.2}, "400 °C": {"prefactor_THz": 23.0, "log10_of_the_rate_per_second": {"r²SCAN": 5.1, "HSE06": 4.6, "DD-PBE0": 4.3, "HISS": 3.5, "HSE06, relaxed": 4.6}, "range_in_decades": 1.6, "H's_rate_over_D's": 1.2}}}]}, {"charge": "−1", "start": {"hydrogen_is": "H on metal", "hydrogen": [{"nearest_O_Å": 2.433, "its_metals": "In at 1.85 Å (5 O), In at 2.20 Å (5 O), In at 2.36 Å (5 O)", "Bader_charge_e": -0.47}]}, "search": "22 relaxations at neighbouring places, 15 NEBs and 19 saddles", "ionising": "It can give electrons to the conduction band, as it becomes a hydroxyl. In r²SCAN the lowest such way found has its top 1.37 eV over the start. That is only an upper bound, and has no rate, since the band lies well over its true edge at this k-point.", "hops": [{"hop": "H moves among the metals", "saddles_on_the_way": 1, "H_moves_Å": [3.62], "film's_change": {"furthest_move": "O by 0.90 Å", "move_over_0.5_Å": "3 O and 1 In", "bonds_broken": "6 In–O", "bonds_made": "3 In–O"}, "saddle": {"its_unstable_mode_moves_most": "H", "hydrogen": [{"nearest_O_Å": 1.961, "its_metals": "In at 1.69 Å (4 O)", "Bader_charge_e": -0.27}], "atoms_within_3.5_Å_of_the_moving_H_xyz": "H 0.00 0.00 0.00; In -0.05 1.49 -0.80; O 0.21 -1.86 -0.57; O -1.37 -0.72 1.98; O 0.71 2.11 1.36; In 0.30 -2.31 1.62; O -2.03 2.02 0.02; O 1.16 1.18 -2.48; In -1.22 1.82 2.08; Al -1.29 -2.73 -0.72; Al 1.57 -2.33 -1.62; In -3.27 -0.60 1.01", "imaginary_wavenumber_cm⁻¹": 244}, "end": {"hydrogen_is": "H on metal", "hydrogen": [{"nearest_O_Å": 2.6, "its_metals": "In at 1.74 Å (4 O)", "Bader_charge_e": -0.36}]}, "end_over_the_start_eV": {"r²SCAN": 0.3, "HSE06": 0.35, "DD-PBE0": 0.36, "HISS": 0.44, "HSE06, relaxed": 0.29}, "barrier_eV": {"r²SCAN": 0.99, "HSE06": 0.98, "DD-PBE0": 0.98, "HISS": 1.0, "HSE06, relaxed": 0.98}, "barrier's_range_across_methods": {"eV": 0.03, "percent_of_their_mean": 3}, "zero-point_change_eV": 0.0, "rates": {"100 °C": {"prefactor_THz": 1.2, "log10_of_the_rate_per_second": {"r²SCAN": -1.3, "HSE06": -1.1, "DD-PBE0": -1.1, "HISS": -1.5, "HSE06, relaxed": -1.1}, "range_in_decades": 0.4, "H's_rate_over_D's": 1.2}, "250 °C": {"prefactor_THz": 1.3, "log10_of_the_rate_per_second": {"r²SCAN": 2.6, "HSE06": 2.7, "DD-PBE0": 2.7, "HISS": 2.5, "HSE06, relaxed": 2.7}, "range_in_decades": 0.3, "H's_rate_over_D's": 1.2}, "400 °C": {"prefactor_THz": 1.4, "log10_of_the_rate_per_second": {"r²SCAN": 4.7, "HSE06": 4.8, "DD-PBE0": 4.8, "HISS": 4.6, "HSE06, relaxed": 4.8}, "range_in_decades": 0.2, "H's_rate_over_D's": 1.2}}}, {"hop": "from H on metal to a hydroxyl", "saddles_on_the_way": 1, "H_moves_Å": [2.14], "film's_change": {"furthest_move": "O by 0.89 Å", "move_over_0.5_Å": "1 O and 1 In", "bonds_broken": "4 In–O", "bonds_made": "2 In–O"}, "saddle": {"its_unstable_mode_moves_most": "H", "hydrogen": [{"nearest_O_Å": 1.249, "next_O_Å": 2.59, "between_those_O_Å": 2.7, "nearest_O's_metals": "In at 2.14 Å (5 O), In at 2.25 Å (6 O), In at 2.26 Å (5 O), In at 2.54 Å (6 O)", "Bader_charge_e": 0.08}], "atoms_within_3.5_Å_of_the_moving_H_xyz": "H 0.00 0.00 0.00; O 1.22 0.28 -0.03; In -2.01 0.21 -0.29; In 0.32 1.22 1.68; In 0.86 -0.01 -2.23; O 0.88 -2.15 -1.14; O -1.24 0.38 -2.26; In 1.36 -1.94 1.19; O 0.87 -0.62 2.75; O -1.63 1.58 2.14; O -2.20 -2.21 -0.38; O 0.26 3.10 0.53; Al -0.76 -2.95 -1.30; O -0.15 -3.25 1.16; In 3.46 0.40 -0.21", "imaginary_wavenumber_cm⁻¹": 1274}, "end": {"hydrogen_is": "a hydroxyl", "hydrogen": [{"nearest_O_Å": 0.989, "next_O_Å": 1.73, "between_those_O_Å": 2.65, "nearest_O's_metals": "In at 2.17 Å (5 O), In at 2.23 Å (5 O), In at 2.25 Å (6 O)", "Bader_charge_e": 0.57}], "trapped_electrons": {"of_the_highest_filled_level": "In with 4 O has 23% (and gains 0.68 e), In with 5 O has 13% (and gains 0.35 e)", "closest_of_those_metals": "In–In at 2.86 Å, against 3.55 in the perfect film"}}, "end_over_the_start_eV": {"r²SCAN": 0.56, "HSE06": 0.54, "DD-PBE0": 0.6, "HISS": 0.82, "HSE06, relaxed": 0.55}, "barrier_eV": {"r²SCAN": 1.35, "HSE06": 1.41, "DD-PBE0": 1.49, "HISS": 1.72, "HSE06, relaxed": 1.42}, "barrier's_range_across_methods": {"eV": 0.37, "percent_of_their_mean": 25}, "zero-point_change_eV": -0.09, "rates": {"100 °C": {"prefactor_THz": 510.0, "log10_of_the_rate_per_second": {"HSE06": -4.4, "DD-PBE0": -5.4, "HISS": -8.6, "HSE06, relaxed": -4.5}, "range_in_decades": 4.2, "H's_rate_over_D's": 3.7}, "250 °C": {"prefactor_THz": 160.0, "log10_of_the_rate_per_second": {"HSE06": 0.6, "DD-PBE0": -0.1, "HISS": -2.4, "HSE06, relaxed": 0.5}, "range_in_decades": 3.0, "H's_rate_over_D's": 2.1}, "400 °C": {"prefactor_THz": 110.0, "log10_of_the_rate_per_second": {"HSE06": 3.4, "DD-PBE0": 2.9, "HISS": 1.1, "HSE06, relaxed": 3.4}, "range_in_decades": 2.3, "H's_rate_over_D's": 1.8}}, "notes": ["At the saddle, in r²SCAN, the highest filled level lies over the conduction edge or within 0.3 eV of it, so in a larger cell the band may take its electrons."]}]}], "note_on_the_runs": "A run of rough relaxations has up to four, with the time of all and the steps of the longest.", "run_times": ["rough r²SCAN relaxations of a search, in our DFT code, 10 runs (151 atoms): 288 to 1,571 s each on 4 vCPUs (AMD EPYC, Intel Xeon).", "rough r²SCAN bands, with their saddles and descents, in our DFT code, 60 runs (151 atoms): 191 to 4,275 s each on 4 vCPUs (AMD EPYC, Intel Xeon).", "r²SCAN saddle search and single point, in our DFT code, 6 runs (151 atoms): 138 to 939 s each on 8 vCPUs (AMD EPYC, Intel Xeon).", "single points in HSE06, DD-PBE0, HISS, with the search for lower states, in our DFT code, 9 runs (151 atoms): 447 to 712 s each on 16 vCPUs (AMD EPYC, Intel Xeon).", "HSE06 saddle search and single point, in our DFT code, 5 runs (151 atoms): 448 to 1,089 s each on 16 vCPUs (AMD EPYC, Intel Xeon).", "r²SCAN relaxation and single point, in our DFT code, 5 runs (151 atoms): 173 to 514 s each on 8 vCPUs (AMD EPYC, Intel Xeon).", "HSE06 relaxation and single point, in our DFT code, 5 runs (151 atoms): 301 to 343 s each on 16 vCPUs (AMD EPYC).", "the whole cell's rough r²SCAN force constants, by finite differences, in our DFT code, 9 runs (151 atoms): 124 to 214 s each on one H100.", "single points in HSE06, DD-PBE0, HISS, with the search for lower states, in our DFT code (151 atoms): 1,666 s on 32 vCPUs (Intel Xeon).", "single points in r²SCAN, HSE06, DD-PBE0, HISS, with the search for lower states, in our DFT code, 3 runs (151 atoms): 38 to 56 s each on one H100."]}